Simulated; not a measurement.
{"formula": "Li2CoSnS4", "space_group": "Pc", "property": "Mössbauer parameters", "of": {"nucleus": "119Sn"}, "method": {"name": "r²SCAN", "program": "dft", "known_error": "In our tests its isomer shifts missed 27 measured ones by 0.12 mm/s on average, and its splittings were typically a quarter off, and too large for tin(II)."}, "notes": ["The parameters are for atoms at rest. Velocities are for the γ ray of 23.87 keV. The splitting has the sign of eQVzz, for the excited level's tabulated quadrupole moment Q of −132 mb (Stone, IAEA, INDC(NDS)-0833, 2021).", "The hyperfine field rests on the calculated magnetic order, leaves out its orbital and dipolar parts, and isn't given as a value. At Sb in Pd₂MnSb it was 15% too large (Phys. Rev. C 13, OSTI 7362589).", "The isomer shift is against CaSnO₃ or SnO₂, from the density at the nucleus by a straight line that is fitted to the measured shifts of 27 sites. How well it ranks similar crystals hasn't been tested.", "Spin–orbit coupling is left out, which can move the gradients at and beside Sn. In our tests it moved some heavy elements' by next to nothing, and Bi's in Bi₂Se₃ by over half.", "The gradients are those of the magnetic state, whose order, uneven filling of the orbitals or slight distortion can give a site a gradient or an asymmetry that the structure's symmetry forbids.", "The remaining notes are on the crystal's structure and ground state.", "r²SCAN can choose the wrong magnetic order, or give one to a crystal that really has none."], "caution": "The crystal's structure or ground state is in some doubt; see the notes after the results.", "structure": {"cell": {"a": 6.365, "b": 6.707, "c": 10.184, "beta": 128.68}, "sites": [["Li", "2a", 0, 0.1628, 0], ["Li", "2a", 0.2536, 0.3359, 0.753], ["Co", "2a", 0.5018, 0.1725, 0.5041], ["Sn", "2a", 0.7454, 0.3282, 0.2501], ["S", "2a", 0.1354, 0.1752, 0.4995], ["S", "2a", 0.3767, 0.3169, 0.2607], ["S", "2a", 0.6195, 0.1504, 0.0041], ["S", "2a", 0.8565, 0.3306, 0.7406]], "relaxed_in": "r²SCAN", "starting_structure": "a measured one from the Crystallography Open Database"}, "values": {"sites": {"Sn": {"isomer_shift_mm_per_s": 1.38, "quadrupole_splitting_mm_per_s": 0.06, "Vzz_1e21_V_per_m2": -0.74, "asymmetry": 0.2, "contact_hyperfine_field_T": null}}}, "ground_state": {"method": "r²SCAN", "program": "dft", "energy_above_hull_meV_per_atom": 0, "magnetic_order": "antiferromagnetic"}, "notes_on_the_results": {"notes": ["At Sn the calculation gives a contact hyperfine field of size 0.2 to 1.0 T.", "By Löwdin's projections, Sn's valence shell holds 1.17 s and 1.96 p electrons, of which the p orbital along the axis of Vzz holds 0.66 electrons, and the two across it 0.65 each on average. These counts move charge from anions to cations, so they compare only between sites with like neighbours, and to about 0.03 electron. In our tests an imbalance of under 0.2 electron followed the gradient poorly. In a few test crystals an s electron was worth about +3.6 mm/s of shift, and a p electron −0.4.", "The remaining notes are on the crystal's structure and ground state.", "Without a U, the gap in r²SCAN of a compound with moments on an open d shell can be several times too narrow."]}, "run_times": {"this_property": ["r²SCAN single point with electric field gradients (32 atoms, 64 k-points, spin-polarised): 85 s on 16 vCPUs (AMD EPYC).", "r²SCAN single point (32 atoms, 64 k-points, spin-polarised): 1.8 min on 16 vCPUs (AMD EPYC).", "Together these used 51 vCPU-minutes."]}}